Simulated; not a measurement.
{"material": "monolayer HfSe₂ on Ti(0001)", "family": "contacts to monolayer semiconductors", "design": {"channel": "HfSe2", "contact": "Ti", "face": null}, "system": "monolayer HfSe₂ on Ti(0001)", "channel": "HfSe₂", "contact": "Ti", "contact_structure": "hcp", "contact_face": "(0001)", "method": "One unstrained sheet on a slab of the contact, relaxed in r²SCAN+rVV10 by our DFT code, with 0.1 eV of Gaussian smearing, from a structure that the learned potential PET-MAD had chosen and relaxed. The free sheet's HSE06 band edges, with spin–orbit shifts from r²SCAN in VASP, are placed by the electrostatic potential at the sheet's innermost atoms. The values are the cells' weighted mean.", "check_against_measurements": {"summary": "Against published spectra of 18 monolayers on clean conductors (such as those of Bruix et al.), hole barriers were 0.20 eV off (root mean square, and 0.64 at worst), and the change from one channel to another 0.13 eV off, while three monolayer transistors' electron barriers (Xing et al. and Liu et al.) were 0.16 to 0.63 eV under the calculated ones. The change from one contact to another is much less sure: in those spectra it was 0.23 eV off, no better than predicting no change (0.20), and in devices, mostly of thicker flakes that were calculated as one sheet, it was 0.34 eV off against 0.42, a gain that rests on one laboratory's series, with only 5 of 14 large calculated changes measured at half their size or more. One more measured contact gave no result, as its relaxation didn't settle. A later comparison, with one spectrum each of MoSSe, WSSe, PtTe₂, phosphorene, arsenene and PbI₂ (such as that of Sakano et al.), was worse: their hole barriers were 0.38 eV off (0.73 for phosphorene), and a change of channel 0.41 eV, against 0.73 for predicting none. Beyond those, only the dichalcogenides of Mo and W, PtSe₂, InSe and GaSe were compared. The other properties, the metallic compounds and most of the other contacts weren't.", "properties": {"electron barrier": {"bar": "missed, with an error of 0.23 eV in a change of contact in spectra, against 0.20 for predicting no change, though it met the bar in devices and, over all the spectra, for a change of channel", "least_change_taken_as_resolved": "0.45 eV"}, "hole barrier": {"bar": "missed, with an error of 0.23 eV in a change of contact in spectra, against 0.20 for predicting no change, though it met the bar in devices and, over all the spectra, for a change of channel", "least_change_taken_as_resolved": "0.45 eV"}}, "failed": {"a barrier's change between two contacts, against spectra": "an error in a change of 0.23 eV, against a bar of 0.40 and 0.20 for predicting no change, though it beat that against devices"}}, "limits": "This is an ideal, clean and static contact to an undoped sheet, unlike a metal that is evaporated straight onto one. The free sheet's edges are moved rigidly, which leaves out the contact's screening of the gap and the mixing of their states. Barriers read from transistors can be far lower. Only pure Fe, Co and Ni have spin, and no charge density wave is looked for, though a contact's free top layer can relax into one. The sheet can shift one thin slab's work function by up to about 0.3 eV.", "caution": "Some of these results are doubtful; see the notes after them.", "definitions": "The electron barrier is the sheet's conduction edge less the Fermi level, and the hole barrier the Fermi level less its valence edge. The spacing is between the two facing planes of atoms. The work of separation parts the two without letting either relax.", "free_sheet": {"structure": "1T", "lattice_A": [3.754, 3.754], "ionisation_energy_eV": 5.908, "electron_affinity_eV": 4.772}, "values": {"electron_barrier_eV": 0.426, "hole_barrier_eV": 0.71, "work_function_of_slab_underside_eV": 4.745, "vacuum_level_change_on_adding_sheet_eV": 0.045, "rigid_work_of_separation_J_per_m2": 2.529, "spacing_between_outer_planes_A": 2.073}, "cells": [{"contact_thickness": "4 planes", "contact_strains": [-0.0206, -0.0206], "area_A2": 85.45, "weight": 0.5, "values": {"electron_barrier_eV": 0.432, "hole_barrier_eV": 0.704, "work_function_of_slab_underside_eV": 4.744, "vacuum_level_change_on_adding_sheet_eV": 0.049, "rigid_work_of_separation_J_per_m2": 2.524, "spacing_between_outer_planes_A": 2.073}, "largest_force_eV_per_A": 0.019, "structure_from_learned_potential": {"cell_A": [[-1.877, 9.754, 0.0], [-7.509, -6.503, 0.0], [0.0, 0.0, 26.27]], "symbols": ["Hf", "Se", "Se", "Hf", "Se", "Se", "Hf", "Se", "Se", "Hf", "Se", "Se", "Hf", "Se", "Se", "Hf", "Se", "Se", "Hf", "Se", "Se", "Ti", "Ti", "Ti", "Ti", "Ti", "Ti", "Ti", "Ti", "Ti", "Ti", "Ti", "Ti", "Ti", "Ti", "Ti", "Ti", "Ti", "Ti", "Ti", "Ti", "Ti", "Ti", "Ti", "Ti", "Ti", "Ti", "Ti", "Ti", "Ti", "Ti", "Ti", "Ti", "Ti", "Ti", "Ti", "Ti", "Ti", "Ti", "Ti", "Ti", "Ti", "Ti", "Ti", "Ti", "Ti", "Ti", "Ti", "Ti"], "positions_A": [[-9.415, 0.076, 17.909], [-9.423, 2.288, 19.27], [-7.493, 1.077, 16.333], [-11.173, 3.475, 17.448], [-11.254, 5.408, 19.23], [-9.028, 4.31, 15.986], [-7.409, 3.24, 17.91], [-7.609, 5.482, 19.221], [-5.538, 4.392, 16.112], [-9.617, 6.443, 17.451], [-9.459, 8.557, 19.267], [-7.48, 7.473, 16.116], [-3.577, 3.049, 17.441], [-3.748, 5.276, 19.214], [-2.021, 4.635, 15.988], [-5.621, 6.49, 17.89], [-5.5, 8.717, 19.221], [-3.845, 7.611, 16.117], [-7.541, 9.671, 17.913], [-7.36, 11.895, 19.265], [-5.811, 10.529, 15.983], [-0.131, -0.088, 13.799], [-0.79, 4.794, 13.801], [-1.863, 2.154, 14.894], [-2.709, -0.584, 14.012], [-3.74, -3.263, 14.338], [-2.767, 6.884, 13.917], [-3.807, 4.254, 14.012], [-4.688, 1.777, 13.804], [-5.511, -0.98, 13.919], [-6.581, -3.705, 14.008], [-6.71, 3.826, 13.914], [-7.502, 1.073, 13.847], [-3.129, 8.671, 11.646], [-2.19, 3.793, 11.646], [-3.129, 1.084, 11.646], [-4.067, -1.626, 11.646], [-6.883, 5.419, 11.646], [-4.067, 5.961, 11.646], [-5.006, 3.252, 11.646], [-5.945, 0.542, 11.646], [-6.883, -2.168, 11.646], [-0.313, 1.626, 11.646], [-7.822, 2.71, 11.646], [-1.252, 6.503, 11.646], [0.0, 0.0, 9.212], [-0.939, 4.877, 9.212], [-1.877, 2.168, 9.212], [-2.816, -0.542, 9.212], [-3.754, -3.252, 9.212], [-2.816, 7.045, 9.212], [-3.754, 4.335, 9.212], [-4.693, 1.626, 9.212], [-5.632, -1.084, 9.212], [-6.57, -3.793, 9.212], [-6.57, 3.793, 9.212], [-7.509, 1.084, 9.212], [-3.129, 8.671, 7.0], [-2.19, 3.793, 7.0], [-3.129, 1.084, 7.0], [-4.067, -1.626, 7.0], [-6.883, 5.419, 7.0], [-4.067, 5.961, 7.0], [-5.006, 3.252, 7.0], [-5.945, 0.542, 7.0], [-6.883, -2.168, 7.0], [-0.313, 1.626, 7.0], [-7.822, 2.71, 7.0], [-1.252, 6.503, 7.0]]}, "structure_after_dft": {"cell_A": [[-1.877, 9.754, 0.0], [-7.509, -6.503, 0.0], [0.0, 0.0, 26.27]], "symbols": ["Hf", "Se", "Se", "Hf", "Se", "Se", "Hf", "Se", "Se", "Hf", "Se", "Se", "Hf", "Se", "Se", "Hf", "Se", "Se", "Hf", "Se", "Se", "Ti", "Ti", "Ti", "Ti", "Ti", "Ti", "Ti", "Ti", "Ti", "Ti", "Ti", "Ti", "Ti", "Ti", "Ti", "Ti", "Ti", "Ti", "Ti", "Ti", "Ti", "Ti", "Ti", "Ti", "Ti", "Ti", "Ti", "Ti", "Ti", "Ti", "Ti", "Ti", "Ti", "Ti", "Ti", "Ti", "Ti", "Ti", "Ti", "Ti", "Ti", "Ti", "Ti", "Ti", "Ti", "Ti", "Ti", "Ti"], "positions_A": [[-9.389, 0.007, 17.901], [-9.488, 2.274, 19.221], [-7.507, 1.079, 16.315], [-11.172, 3.489, 17.353], [-11.262, 5.416, 19.126], [-8.985, 4.291, 15.96], [-7.496, 3.246, 17.9], [-7.642, 5.498, 19.19], [-5.558, 4.426, 16.114], [-9.639, 6.458, 17.353], [-9.428, 8.522, 19.223], [-7.463, 7.474, 16.115], [-3.589, 3.052, 17.352], [-3.758, 5.258, 19.19], [-2.04, 4.7, 15.96], [-5.63, 6.499, 17.93], [-5.491, 8.742, 19.19], [-3.871, 7.6, 16.116], [-7.516, 9.741, 17.901], [-7.361, 11.953, 19.221], [-5.866, 10.51, 15.961], [-0.127, -0.069, 13.77], [-0.817, 4.798, 13.769], [-1.876, 2.166, 14.788], [-2.717, -0.552, 14.022], [-3.754, -3.253, 14.3], [-2.769, 6.935, 13.926], [-3.809, 4.252, 14.021], [-4.687, 1.769, 13.771], [-5.56, -0.991, 13.926], [-6.612, -3.705, 14.022], [-6.687, 3.806, 13.924], [-7.509, 1.084, 13.817], [-3.129, 8.671, 11.661], [-2.19, 3.793, 11.661], [-3.129, 1.084, 11.661], [-4.067, -1.626, 11.661], [-6.883, 5.419, 11.661], [-4.067, 5.961, 11.661], [-5.006, 3.252, 11.661], [-5.945, 0.542, 11.661], [-6.883, -2.168, 11.661], [-0.313, 1.626, 11.661], [-7.822, 2.71, 11.661], [-1.252, 6.503, 11.661], [0.0, 0.0, 9.228], [-0.939, 4.877, 9.228], [-1.877, 2.168, 9.228], [-2.816, -0.542, 9.228], [-3.754, -3.252, 9.228], [-2.816, 7.045, 9.228], [-3.754, 4.335, 9.228], [-4.693, 1.626, 9.228], [-5.632, -1.084, 9.228], [-6.57, -3.793, 9.228], [-6.57, 3.793, 9.228], [-7.509, 1.084, 9.228], [-3.129, 8.671, 7.034], [-2.19, 3.793, 7.034], [-3.129, 1.084, 7.034], [-4.067, -1.626, 7.034], [-6.883, 5.419, 7.034], [-4.067, 5.961, 7.034], [-5.006, 3.252, 7.034], [-5.945, 0.542, 7.034], [-6.883, -2.168, 7.034], [-0.313, 1.626, 7.034], [-7.822, 2.71, 7.034], [-1.252, 6.503, 7.034]]}}, {"contact_thickness": "5 planes", "contact_strains": [-0.0206, -0.0206], "area_A2": 85.45, "weight": 0.5, "values": {"electron_barrier_eV": 0.42, "hole_barrier_eV": 0.716, "work_function_of_slab_underside_eV": 4.746, "vacuum_level_change_on_adding_sheet_eV": 0.04, "rigid_work_of_separation_J_per_m2": 2.535, "spacing_between_outer_planes_A": 2.073}, "largest_force_eV_per_A": 0.026, "structure_from_learned_potential": {"cell_A": [[-1.877, 9.754, 0.0], [-7.509, -6.503, 0.0], [0.0, 0.0, 28.633]], "symbols": ["Hf", "Se", "Se", "Hf", "Se", "Se", "Hf", "Se", "Se", "Hf", "Se", "Se", "Hf", "Se", "Se", "Hf", "Se", "Se", "Hf", "Se", "Se", "Ti", "Ti", "Ti", "Ti", "Ti", "Ti", "Ti", "Ti", "Ti", "Ti", "Ti", "Ti", "Ti", "Ti", "Ti", "Ti", "Ti", "Ti", "Ti", "Ti", "Ti", "Ti", "Ti", "Ti", "Ti", "Ti", "Ti", "Ti", "Ti", "Ti", "Ti", "Ti", "Ti", "Ti", "Ti", "Ti", "Ti", "Ti", "Ti", "Ti", "Ti", "Ti", "Ti", "Ti", "Ti", "Ti", "Ti", "Ti", "Ti", "Ti", "Ti", "Ti", "Ti", "Ti", "Ti", "Ti", "Ti", "Ti", "Ti", "Ti"], "positions_A": [[-14.112, -1.707, 20.281], [-13.927, 0.516, 21.633], [-12.381, -0.846, 18.351], [-15.854, 1.614, 20.278], [-16.058, 3.859, 21.585], [-13.988, 2.766, 18.48], [-12.022, 1.43, 19.807], [-12.193, 3.654, 21.579], [-10.469, 3.014, 18.347], [-14.069, 4.865, 20.255], [-13.946, 7.092, 21.585], [-12.292, 5.989, 18.483], [-8.68, 1.567, 19.81], [-8.52, 3.679, 21.63], [-6.541, 2.599, 18.481], [-10.351, 4.951, 20.269], [-10.362, 7.165, 21.632], [-8.427, 5.957, 18.696], [-12.11, 8.358, 19.813], [-12.191, 10.29, 21.595], [-9.964, 9.185, 18.35], [0.153, -0.082, 16.164], [-1.073, 4.788, 16.164], [-1.827, 2.002, 16.287], [-2.874, -0.624, 16.381], [-3.752, -3.098, 16.17], [-2.801, 7.033, 17.259], [-3.648, 4.295, 16.382], [-4.679, 1.614, 16.71], [-5.778, -1.051, 16.284], [-6.567, -3.806, 16.211], [-6.448, 3.898, 16.284], [-7.52, 1.173, 16.378], [-3.129, 8.671, 14.007], [-2.19, 3.793, 14.007], [-3.129, 1.084, 14.007], [-4.067, -1.626, 14.007], [-6.883, 5.419, 14.007], [-4.067, 5.961, 14.007], [-5.006, 3.252, 14.007], [-5.945, 0.542, 14.007], [-6.883, -2.168, 14.007], [-0.313, 1.626, 14.007], [-7.822, 2.71, 14.007], [-1.252, 6.503, 14.007], [0.0, 0.0, 11.626], [-0.939, 4.877, 11.626], [-1.877, 2.168, 11.626], [-2.816, -0.542, 11.626], [-3.754, -3.252, 11.626], [-2.816, 7.045, 11.626], [-3.754, 4.335, 11.626], [-4.693, 1.626, 11.626], [-5.632, -1.084, 11.626], [-6.57, -3.793, 11.626], [-6.57, 3.793, 11.626], [-7.509, 1.084, 11.626], [-3.129, 8.671, 9.21], [-2.19, 3.793, 9.21], [-3.129, 1.084, 9.21], [-4.067, -1.626, 9.21], [-6.883, 5.419, 9.21], [-4.067, 5.961, 9.21], [-5.006, 3.252, 9.21], [-5.945, 0.542, 9.21], [-6.883, -2.168, 9.21], [-0.313, 1.626, 9.21], [-7.822, 2.71, 9.21], [-1.252, 6.503, 9.21], [0.0, 0.0, 7.0], [-0.939, 4.877, 7.0], [-1.877, 2.168, 7.0], [-2.816, -0.542, 7.0], [-3.754, -3.252, 7.0], [-2.816, 7.045, 7.0], [-3.754, 4.335, 7.0], [-4.693, 1.626, 7.0], [-5.632, -1.084, 7.0], [-6.57, -3.793, 7.0], [-6.57, 3.793, 7.0], [-7.509, 1.084, 7.0]]}, "structure_after_dft": {"cell_A": [[-1.877, 9.754, 0.0], [-7.509, -6.503, 0.0], [0.0, 0.0, 28.633]], "symbols": ["Hf", "Se", "Se", "Hf", "Se", "Se", "Hf", "Se", "Se", "Hf", "Se", "Se", "Hf", "Se", "Se", "Hf", "Se", "Se", "Hf", "Se", "Se", "Ti", "Ti", "Ti", "Ti", "Ti", "Ti", "Ti", "Ti", "Ti", "Ti", "Ti", "Ti", "Ti", "Ti", "Ti", "Ti", "Ti", "Ti", "Ti", "Ti", "Ti", "Ti", "Ti", "Ti", "Ti", "Ti", "Ti", "Ti", "Ti", "Ti", "Ti", "Ti", "Ti", "Ti", "Ti", "Ti", "Ti", "Ti", "Ti", "Ti", "Ti", "Ti", "Ti", "Ti", "Ti", "Ti", "Ti", "Ti", "Ti", "Ti", "Ti", "Ti", "Ti", "Ti", "Ti", "Ti", "Ti", "Ti", "Ti", "Ti"], "positions_A": [[-14.09, -1.646, 20.253], [-13.928, 0.568, 21.574], [-12.434, -0.875, 18.32], [-15.932, 1.622, 20.253], [-16.091, 3.873, 21.544], [-14.002, 2.807, 18.467], [-12.04, 1.425, 19.704], [-12.204, 3.633, 21.545], [-10.494, 3.078, 18.318], [-14.078, 4.875, 20.288], [-13.938, 7.12, 21.545], [-12.325, 5.976, 18.468], [-8.7, 1.587, 19.703], [-8.496, 3.648, 21.574], [-6.521, 2.593, 18.468], [-10.332, 4.895, 20.252], [-10.422, 7.158, 21.574], [-8.445, 5.959, 18.659], [-12.106, 8.366, 19.704], [-12.2, 10.295, 21.474], [-9.919, 9.174, 18.319], [0.12, -0.079, 16.14], [-1.066, 4.811, 16.141], [-1.826, 2.066, 16.287], [-2.864, -0.622, 16.37], [-3.746, -3.109, 16.142], [-2.815, 7.044, 17.113], [-3.661, 4.331, 16.37], [-4.692, 1.625, 16.627], [-5.743, -1.078, 16.285], [-6.571, -3.794, 16.165], [-6.508, 3.886, 16.286], [-7.551, 1.166, 16.37], [-3.129, 8.671, 14.004], [-2.19, 3.793, 14.004], [-3.129, 1.084, 14.004], [-4.067, -1.626, 14.004], [-6.883, 5.419, 14.004], [-4.067, 5.961, 14.004], [-5.006, 3.252, 14.004], [-5.945, 0.542, 14.004], [-6.883, -2.168, 14.004], [-0.313, 1.626, 14.004], [-7.822, 2.71, 14.004], [-1.252, 6.503, 14.004], [0.0, 0.0, 11.657], [-0.939, 4.877, 11.657], [-1.877, 2.168, 11.657], [-2.816, -0.542, 11.657], [-3.754, -3.252, 11.657], [-2.816, 7.045, 11.657], [-3.754, 4.335, 11.657], [-4.693, 1.626, 11.657], [-5.632, -1.084, 11.657], [-6.57, -3.793, 11.657], [-6.57, 3.793, 11.657], [-7.509, 1.084, 11.657], [-3.129, 8.671, 9.239], [-2.19, 3.793, 9.239], [-3.129, 1.084, 9.239], [-4.067, -1.626, 9.239], [-6.883, 5.419, 9.239], [-4.067, 5.961, 9.239], [-5.006, 3.252, 9.239], [-5.945, 0.542, 9.239], [-6.883, -2.168, 9.239], [-0.313, 1.626, 9.239], [-7.822, 2.71, 9.239], [-1.252, 6.503, 9.239], [0.0, 0.0, 7.048], [-0.939, 4.877, 7.048], [-1.877, 2.168, 7.048], [-2.816, -0.542, 7.048], [-3.754, -3.252, 7.048], [-2.816, 7.045, 7.048], [-3.754, 4.335, 7.048], [-4.693, 1.626, 7.048], [-5.632, -1.084, 7.048], [-6.57, -3.793, 7.048], [-6.57, 3.793, 7.048], [-7.509, 1.084, 7.048]]}}], "notes_on_the_results": {"notes": ["in the first cell, the contact's top atoms have rearranged, by up to 0.78 Å over the learned potential's relaxation and DFT's, while the slab's underside was held flat, so the barriers and the step in the vacuum level include any change that this makes in the contact", "in the second cell, the contact's top atoms have rearranged, by up to 0.75 Å over the learned potential's relaxation and DFT's, while the slab's underside was held flat, so the barriers and the step in the vacuum level include any change that this makes in the contact", "the sheet is bound by over 2 J/m², so mixed states probably fill its gap, and the barriers only say where the free sheet's edges would lie"]}, "run_times": ["starting structure from the learned potential PET-MAD, 2 runs (69 to 81 atoms): 45 to 68 s each on 16 vCPUs (AMD EPYC, Intel Xeon).", "r²SCAN+rVV10 relaxation in our DFT code, 2 runs (69 to 81 atoms): 360 to 456 s each on 16 vCPUs (AMD EPYC).", "r²SCAN+rVV10 single point in our DFT code, 2 runs (69 to 81 atoms): 142 to 171 s each on 60 vCPUs (AMD EPYC, Intel Xeon).", "r²SCAN+rVV10 single points on the whole and its two parts in our DFT code, 2 runs (69 to 81 atoms): 229 to 252 s each on 16 vCPUs (AMD EPYC)."]}